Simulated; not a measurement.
{"formula": "Sr3In2Sn2", "space_group": "Immm", "property": "Bader charges", "method": {"name": "r²SCAN, with Bader's analysis of the density", "program": "our DFT code", "known_error": "In our tests on over 100 crystals, our DFT code's and VASP's mean charges of an element differed by 0.01 e in the median, and by about 0.3 e at most, in perchlorates, where our DFT code's match a calculation with all the electrons."}, "notes": ["A Bader charge is not an oxidation state: in a salt it's usually smaller, and in an alloy it also counts how the atoms share the space.", "Our own script averages the atoms' charges, and gives any maximum of the density on a bond between two like atoms of a non-metal or metalloid to those atoms.", "Electrons between the atoms, as in an electride, count as an atom's unless the density has a maximum there.", "The values leave out spin–orbit coupling."], "values": {"mean_charges_e": {"Sr": 1.36, "In": -0.66, "Sn": -1.38}, "mean_basin_volumes_Å3": {"Sr": 22.9, "In": 35.9, "Sn": 49.3}}, "structure": {"cell": {"a": 4.618, "b": 5.011, "c": 20.668}, "sites": [["Sr", "2a", 0, 0, 0], ["Sr", "4j", 0.5, 0, 0.1838], ["In", "4i", 0, 0, 0.4335], ["Sn", "4j", 0.5, 0, 0.3521]], "relaxed_in": "r²SCAN", "starting_structure": "a calculated one from the Alexandria database"}, "ground_state": {"method": "r²SCAN", "program": "our DFT code", "energy_above_hull_meV_per_atom": 30, "magnetic_order": "none"}, "run_times": {"this_property": ["Our DFT code, r²SCAN single point with Bader charges (7 atoms, 384 k-points): 27 s on 4 vCPUs (AMD EPYC)."]}}